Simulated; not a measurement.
{"guest": "I", "face": "RuAl(100)", "about": "I in place of Al, from the face inwards. That bears on whether it gathers at the face of a growing film of RuAl, or is buried in it. The face was cut from the crystal with a = 2.99 Å, with Al outermost.", "method": "Plane-wave PAW DFT in VASP 6.6.1, with its usual datasets at 450 eV. rev-vdW-DF2 made the structures, from the proposals of the learned potential PET-MAD. RPBE, BEEF-vdW and r²SCAN+rVV10 are single points on those, with all lengths scaled to each one's own lattice. The face is an ideal one, in a small cell with no other defect, and energies are electronic unless they say otherwise. The slab is Al40Ru32, 11.8 Å thick with its lowest 24 atoms held, in a cell of 0.72 nm² by 25.5 Å. Its k-mesh is 3×3 for structures and 4×4 shifted for energies, which are extrapolated from a Gaussian smearing of 0.2 eV, and have a dipole correction. The slab's runs have no spin, and each state was tested for a magnet from one start in rev-vdW-DF2. Against rev-vdW-DF2's, lengths are +1.0% in RPBE, +0.6% in BEEF-vdW, -0.4% in r²SCAN+rVV10. The guest is counted from HI less ½ H2, in the gas, and the atom that it replaces from solid Al, which needn't be in equilibrium with this compound.", "search": "One Al atom was replaced in each of 3 of its planes. At each site, PET-MAD relaxed 32 starts up to 1.5 Å off the site, and DFT the lowest one or two that stayed within 2.4 Å of it and left the other atoms on theirs. Any structure in which whole planes of the film had slid was set aside, even if lower, since these values are for the unfaulted film. The guest may be lower between the atoms, on top of the face, or where a neighbour has filled the site, none of which is sought here, and nor is any barrier.", "known_errors": ["Our check against measurements, mostly quoted ones, had only lone atoms in pure metals, with no halogen and only two on a lattice site. It added the interstitials' zero-point energies. For the deepest H's energy against the enthalpy of solution in the bulk, in 14 cases (H), rev-vdW-DF2 was off by a mean 0.11 eV (24% of their mean size), and by 21% in the changes between them, which met our mark. The first figure is 42% in RPBE, 52% in BEEF-vdW and 23% in r²SCAN+rVV10. For the face's state against the deepest, beside the enthalpy of segregation, in 15 cases (C, S, Si and H), rev-vdW-DF2 was off by a mean 0.29 eV (23% of their mean size), and by 56% in the changes between them, which missed our mark. The first figure is 25% in RPBE, 25% in BEEF-vdW and 30% in r²SCAN+rVV10. Those on a lattice site were off by 0.70 eV (50%) and 0.75 eV (79%), against measurements that we had marked beforehand as weak.", "In random samples, the differences between a case's states and tops moved by a mean 0.01 eV (1% of their mean size) and at most 0.10 eV, in 174 cases, with two more k-points each way in rev-vdW-DF2. Lone atoms' formation energies then moved by a mean 0.01 eV (1% of their mean size) and at most 0.14 eV, in 171 cases. The Bader charges' grid wasn't tested.", "Our DFT code, a second code with its own datasets, differed on the energies between states and tops by a mean 0.02 eV (1% of their mean size) and at most 0.14 eV, in 122 cases, and in r²SCAN+rVV10 by a mean 0.02 eV (1% of their mean size) and at most 0.15 eV, in 122 cases. It didn't repeat the formation energies.", "On lattice sites, a larger slab moved those differences in rev-vdW-DF2 by a mean 0.11 eV (13% of their mean size) and at most 0.53 eV, in 18 cases, and the formation energies by a mean 0.09 eV (5% of their mean size) and at most 0.59 eV, in 20 cases.", "Between the atoms, a larger slab moved those differences in rev-vdW-DF2 by a mean 0.08 eV (4% of their mean size) and at most 0.37 eV, in 9 cases, and the formation energies by a mean 0.05 eV (4% of their mean size) and at most 0.20 eV, in 9 cases.", "With three times the starts, on the same potential, 1 of 119 states and 1 of 15 tops were new or over 0.05 eV lower."], "sites": [{"site_under_the_outermost_atoms_Å": 0.0, "the_guest_lies": "in the site", "formation_energy_eV": {"rev-vdW-DF2": 1.02, "RPBE": 1.57, "BEEF-vdW": 1.21, "r²SCAN+rVV10": 1.26, "range": "0.55 eV, 43% of their mean size", "signs": "agree"}, "energy_over_that_at_5.8_Å_eV": {"rev-vdW-DF2": -2.03, "RPBE": -2.15, "BEEF-vdW": -2.13, "r²SCAN+rVV10": -1.98, "range": "0.17 eV, 8% of their mean size", "signs": "agree"}, "in_rev-vdW-DF2": {"move_off_the_site_Å": 0.55, "height_over_the_clean_face's_outermost_atoms_Å": 0.55, "nearest_neighbours_Å": {"Ru": [2.66, 2.66, 2.66, 2.66], "Al": [3.18, 3.18, 3.18, 3.18]}, "bader_charge_e": -0.11, "largest_move_of_a_film_atom_Å": 0.14, "it_and_its_neighbours_Å": "I 0.00 0.00 0.55; Ru 0.00 -2.06 -1.14; Ru 2.06 0.00 -1.14; Ru 0.00 2.06 -1.14; Ru -2.06 0.00 -1.14; Al 2.21 -2.21 0.00; Al -2.21 -2.21 0.00; Al 2.21 2.21 -0.01; Al -2.21 2.21 -0.01"}}, {"site_under_the_outermost_atoms_Å": 2.8, "the_guest_lies": "in the site", "formation_energy_eV": {"rev-vdW-DF2": 3.52, "RPBE": 4.2, "BEEF-vdW": 3.84, "r²SCAN+rVV10": 3.79, "range": "0.68 eV, 18% of their mean size", "signs": "agree"}, "energy_over_that_at_5.8_Å_eV": {"rev-vdW-DF2": 0.47, "RPBE": 0.47, "BEEF-vdW": 0.49, "r²SCAN+rVV10": 0.55, "range": "0.08 eV, 16% of their mean size", "signs": "agree"}, "in_rev-vdW-DF2": {"move_off_the_site_Å": 0.01, "height_over_the_clean_face's_outermost_atoms_Å": -2.8, "nearest_neighbours_Å": {"Ru": [2.57, 2.57, 2.57, 2.57, 2.64, 2.64, 2.64, 2.64], "Al": [3.02, 3.08, 3.11, 3.11, 3.11, 3.11]}, "bader_charge_e": 0.11, "largest_move_of_a_film_atom_Å": 0.22, "it_and_its_neighbours_Å": "I 0.00 0.00 -2.80; Ru 2.11 0.00 -4.26; Ru 0.00 -2.11 -4.26; Ru 0.00 2.11 -4.26; Ru -2.11 0.00 -4.26; Ru 0.00 2.09 -1.20; Ru -2.09 0.00 -1.20; Ru 2.09 0.00 -1.20; Ru 0.00 -2.09 -1.20; Al 0.00 0.00 0.22; Al 0.00 0.00 -5.88; Al 2.20 2.20 -2.80; Al 2.20 -2.20 -2.80; Al -2.20 2.20 -2.80; Al -2.20 -2.20 -2.80"}}, {"site_under_the_outermost_atoms_Å": 5.8, "the_guest_lies": "in the site", "formation_energy_eV": {"rev-vdW-DF2": 3.05, "RPBE": 3.73, "BEEF-vdW": 3.35, "r²SCAN+rVV10": 3.24, "range": "0.68 eV, 20% of their mean size", "signs": "agree"}, "in_rev-vdW-DF2": {"move_off_the_site_Å": 0.05, "height_over_the_clean_face's_outermost_atoms_Å": -5.75, "nearest_neighbours_Å": {"Ru": [2.59, 2.59, 2.59, 2.59, 2.59, 2.59, 2.59, 2.59], "Al": [3.03, 3.08, 3.11, 3.11, 3.11, 3.11]}, "bader_charge_e": 0.14, "largest_move_of_a_film_atom_Å": 0.15, "it_and_its_neighbours_Å": "I 0.00 0.00 -5.75; Ru -2.11 0.00 -4.25; Ru 0.00 2.11 -4.25; Ru 0.00 -2.11 -4.25; Ru 2.11 0.00 -4.25; Ru 2.11 0.00 -7.25; Ru 0.00 2.11 -7.25; Ru -2.11 0.00 -7.25; Ru 0.00 -2.11 -7.25; Al 0.00 0.00 -8.78; Al 0.00 0.00 -2.66; Al -2.20 -2.20 -5.76; Al -2.20 2.20 -5.76; Al 2.20 2.20 -5.76; Al 2.20 -2.20 -5.76"}}], "doubts": ["Some of these results are doubtful; see the notes after them."], "notes_on_the_results": {"doubts": ["The state at 0.0 Å isn't the lowest that was found. A structure with the guest over 2.4 Å from the site lies 0.53 eV lower, in rev-vdW-DF2 on the structures' mesh, and such structures weren't sought for themselves."]}, "run_times": ["rev-vdW-DF2 single points on a crystal at several volumes in VASP, 2 runs (1 to 2 atoms): 364 to 379 s each on 16 vCPUs (AMD EPYC).", "RPBE single points on a crystal at several volumes in VASP, 2 runs (1 to 2 atoms): 19 to 29 s each on 16 vCPUs (AMD EPYC).", "BEEF-vdW single points on a crystal at several volumes in VASP, 2 runs (1 to 2 atoms): 347 to 378 s each on 16 vCPUs (AMD EPYC).", "r²SCAN+rVV10 single points on a crystal at several volumes in VASP, 2 runs (1 to 2 atoms): 96 to 100 s each on 16 vCPUs (AMD EPYC).", "a search with the learned potential PET-MAD, 4 runs (72 atoms): 37 to 79 s each on 16 vCPUs (AMD EPYC, Intel Xeon).", "rev-vdW-DF2 relaxation of a slab in VASP, with the learned potential PET-MAD choosing the steps, 7 runs (72 atoms): 738 to 3,589 s each on 16 vCPUs (AMD EPYC, Intel Xeon).", "rev-vdW-DF2 single point on a slab in VASP, with Bader's charges by critic2, 4 runs (72 atoms): 734 to 855 s each on 16 vCPUs (AMD EPYC).", "RPBE, BEEF-vdW and r²SCAN+rVV10 single points on a slab in VASP, 4 runs (72 atoms): 2,151 to 2,869 s each on 16 vCPUs (AMD EPYC, Intel Xeon).", "rev-vdW-DF2 test for spin in VASP, 4 runs (72 atoms): 1,526 to 2,472 s each on 16 vCPUs (AMD EPYC).", "rev-vdW-DF2 relaxation of a molecule, and its single points in four functionals, in VASP, 2 runs (2 atoms): 132 to 291 s each on 16 vCPUs (AMD EPYC, Intel Xeon)."]}